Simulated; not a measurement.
{"formula": "CuAuS4", "space_group": "P2/c", "property": "Seebeck coefficient against doping and temperature", "of": {"carriers": "electrons"}, "method": {"name": "Boltzmann equation at a constant relaxation time, on r²SCAN's bands with spin–orbit coupling", "program": "The DFT code and BoltzTraP2 26.3.1", "known_error": "In our tests on 18 doped crystals with gaps under 1 eV in r²SCAN, it missed 76 measured coefficients by 24 μV/K in the median, and nine in ten by under 100."}, "notes": ["BoltzTraP2 interpolated the bands from 525 k-points that symmetry leaves distinct, and misses further points near the edges by about 2 meV.", "Each mass is that of one parabolic band with as many electrons and the same conductivity or Seebeck coefficient. Those are of the electrons alone, and count the undoped crystal's own among them.", "The values without an axis are for grains of all orientations side by side. In so low a symmetry the axes are the conductivity's principal ones, which are found anew at each doping and temperature.", "While one sign of carrier conducts, the coefficient depends on how the relaxation time changes with energy, and not on its length. The second set of values has scattering in proportion to the density of states, which in doped crystals missed measurements by more, nearly always falling short, and sometimes had the wrong sign.", "The highest power factor is sought among the dopings of 10¹⁷ to 10²¹ per cm³ that give the coefficient the carriers' own sign, and leave the Fermi level within 0.5 eV of the gap.", "Doping only moves the Fermi level in the static crystal's bands, which is crude at 10²¹ per cm³. Phonon drag and polarons are left out, and whether the crystal can be so doped or so heated isn't calculated.", "The remaining notes are on the crystal's structure and ground state.", "r²SCAN puts Cu's and Ag's filled d levels too high, so such a compound's gap is typically 0.6 to 1.1 eV too narrow, and can close."], "caution": "Some of these results are doubtful; see the notes after them.", "structure": {"cell": {"a": 7.634, "b": 4.256, "c": 8.41, "beta": 123.22}, "sites": [["Cu", "2e", 0, 0.0489, 0.25], ["Au", "2b", 0.5, 0.5, 0], ["S", "4g", 0.1952, 0.3904, 0.1919], ["S", "4g", 0.2803, 0.1353, 0.0341]], "relaxed_in": "r²SCAN", "starting_structure": "a calculated one from the Alexandria database"}, "values": {"net_doping_per_cm3": [1e+18, 1e+19, 1e+20, 1e+21], "seebeck_coefficient_microvolt_per_K": {"300 K": [-365, -282, -167, -54], "600 K": [-70, -190, -251, -96], "900 K": [-30, -56, -204, -124]}, "seebeck_coefficient_with_scattering_by_density_of_states_microvolt_per_K": {"300 K": [-282, -151, -37, -25], "600 K": [-21, -93, -117, -45], "900 K": [20, 5, -90, -63]}, "seebeck_coefficient_by_axis_microvolt_per_K": {"best conducting": {"300 K": [-391, -267, -160, -55], "600 K": [-118, -244, -250, -95], "900 K": [-39, -73, -224, -120]}, "second": {"300 K": [-321, -321, -188, -54], "600 K": [-42, -142, -261, -100], "900 K": [-43, -58, -189, -129]}, "third": {"300 K": [-343, -280, -154, -47], "600 K": [-4, -132, -235, -90], "900 K": [20, -5, -172, -122]}}, "conductivity_over_relaxation_time_1e18_per_ohm_m_s": {"300 K": [0.078, 0.62, 5.6, 43], "600 K": [0.96, 1.1, 4.9, 39], "900 K": [3.7, 3.7, 5.5, 34]}, "conductivity_over_relaxation_time_by_axis_1e18_per_ohm_m_s": {"best conducting": {"300 K": [0.14, 1.1, 9.0, 70], "600 K": [1.3, 1.6, 7.9, 62], "900 K": [5.2, 5.3, 8.3, 53]}, "second": {"300 K": [0.057, 0.44, 4.8, 43], "600 K": [1.0, 1.1, 4.6, 39], "900 K": [3.9, 3.9, 5.5, 34]}, "third": {"300 K": [0.041, 0.32, 2.8, 18], "600 K": [0.53, 0.57, 2.3, 16], "900 K": [1.9, 1.9, 2.6, 14]}}, "undoped_seebeck_coefficient_microvolt_per_K": {"300 K": -66, "600 K": -54, "900 K": -27}, "undoped_seebeck_coefficient_with_scattering_by_density_of_states_microvolt_per_K": {"300 K": -152, "600 K": -11, "900 K": 22}, "undoped_seebeck_coefficient_by_axis_microvolt_per_K": {"best conducting": {"300 K": -196, "600 K": -95, "900 K": -35}, "second": {"300 K": 89, "600 K": -34, "900 K": -41}, "third": {"300 K": 4, "600 K": 12, "900 K": 22}}, "undoped_conductivity_over_relaxation_time_1e18_per_ohm_m_s": {"300 K": 0.043, "600 K": 0.96, "900 K": 3.7}, "undoped_conductivity_over_relaxation_time_by_axis_1e18_per_ohm_m_s": {"best conducting": {"300 K": 0.063, "600 K": 1.3, "900 K": 5.2}, "second": {"300 K": 0.042, "600 K": 1.0, "900 K": 3.9}, "third": {"300 K": 0.025, "600 K": 0.53, "900 K": 1.9}}, "undoped_carriers_of_each_sign_per_cm3": {"300 K": 3.7e+17, "600 K": 1e+19, "900 K": 4.5e+19}, "fermi_level_above_the_conduction_band_bottom_eV": {"300 K": [-0.06, 0.01, 0.09, 0.23], "600 K": [-0.09, -0.07, 0.04, 0.22], "900 K": [-0.1, -0.09, -0.02, 0.19]}, "conductivity_mass_in_electron_masses": {"300 K": [0.44, 0.45, 0.51, 0.65], "600 K": [0.56, 0.56, 0.58, 0.72], "900 K": [0.68, 0.68, 0.69, 0.84]}, "seebeck_mass_in_electron_masses": {"300 K": [0.79, 0.89, 1.5, 1.8], "600 K": [1.5, 1.6, 1.7, 1.7], "900 K": [1.7, 1.7, 1.7, 1.6]}, "highest_power_factor_over_relaxation_time_1e10_W_per_m_K2_s": {"300 K": 21, "600 K": 45, "900 K": 57}, "doping_at_that_power_factor_per_cm3": {"300 K": 3e+20, "600 K": 4e+20, "900 K": 6e+20}, "seebeck_coefficient_at_that_power_factor_microvolt_per_K": {"300 K": -119, "600 K": -156, "900 K": -162}, "gap_of_these_bands_eV": 0.19}, "ground_state": {"method": "r²SCAN", "program": "dft", "energy_above_hull_meV_per_atom": 37, "magnetic_order": "none"}, "notes_on_the_results": {"notes": ["The undoped crystal's own electrons and holes change the coefficient by 10 μV/K or more up to 10¹⁸ per cm³ at 300 K, up to 10¹⁹ at 600 K and up to 10²⁰ at 900 K, and the second set's often at heavier doping and lower temperature too. Those values hang on the gap, and on giving electrons and holes the same relaxation time. r²SCAN usually makes a gap too narrow. HSE06 gives these bands a gap of 0.71 eV.", "The bands have a gap of 0.19 eV, against a gap of 0.17 eV without spin–orbit coupling.", "Within 0.3 eV of their bottom, the conduction bands have minima at the zone-boundary point k = (0, 0.5, 0) (one valley), at a point near k = (0.23, 0.17, −0.42) (4 valleys, 0.12 eV higher) and at the zone-boundary point k = (0, 0.5, 0) (one valley, 0.14 eV higher). Here k is in the reciprocal axes of the conventional cell. Valleys with a barrier of under 15 meV between them count as one.", "The undoped values hang on the gap, and the coefficient above all on the assumption that electrons and holes have the same relaxation time. At 900 K the two sets disagree even in its sign, so the bands alone don't settle it."]}, "run_times": {"this_property": ["r²SCAN+SOC single point with band energies, 4 runs (12 atoms, 105 k-points): from 15 s (bands at 12 k-points) to 74 s (bands at 236 k-points) on 16 vCPUs (Intel Xeon), summing to 3.3 min.", "BoltzTraP2, band interpolation and Boltzmann transport (12 atoms, 7 bands, 525 irreducible k-points): 26 s on 4 vCPUs (AMD EPYC).", "BoltzTraP2, band interpolation and search for valleys (12 atoms, 7 bands, 525 irreducible k-points): 18 s on 4 vCPUs (AMD EPYC).", "Together these used 55 vCPU-minutes."]}}